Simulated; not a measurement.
{"formula": "NiV2Se4", "space_group": "C2/m", "property": "magnetic moments under pressure", "method": {"name": "r²SCAN, from cells of slightly less and more volume with the shape and atoms relaxed, at 0 K", "program": "dft", "known_error": "In our tests of r²SCAN on three strongly magnetic metals, the net moment's fall with pressure was within 12% of the measured one in two of them, but three times too small in YFe₂, and in 29 crystals whose d ln m/d ln V was 1 or more, another meta-GGA found no magnetic order in half, and typically differed by a factor of two in the rest."}, "notes": ["The remaining notes are on the crystal's structure and ground state.", "r²SCAN can give a metal moments that are too large, or that the real one lacks, and can choose the wrong order."], "caution": "The crystal's structure or ground state is in some doubt; see the notes after the results.", "structure": {"cell": {"a": 13.004, "b": 3.636, "c": 6.201, "beta": 116.37}, "sites": [["Ni", "2a", 0, 0, 0], ["V", "4i", 0.2586, 0, 0.2992], ["Se", "4i", 0.112, 0, 0.4473], ["Se", "4i", 0.3646, 0, 0.021]], "relaxed_in": "r²SCAN", "starting_structure": "a measured one from the Crystallography Open Database"}, "values": {"log_moment_slope_with_log_volume": 0.56, "hydrostatic_bulk_modulus_GPa": 73.2}, "ground_state": {"method": "r²SCAN", "program": "dft", "energy_above_hull_meV_per_atom": 15, "magnetic_order": "antiferromagnetic"}, "notes_on_the_results": {"notes": ["With 2% less and more volume (steps of 0.02 in ln V), and the shape and atoms relaxed, in the same magnetic order, the pressure changes by +1.52 and −1.41 GPa, which is a bulk modulus of 73.2 GPa. Each 1% of volume changes a by 0.39%, b by 0.31% and c by 0.30%, and the angles too.", "The integral of the spin density's size, which is 0.90 μB per atom, changes by −1.18% when squeezed and by +1.05% when stretched, so d ln m/d ln V is 0.56.", "The remaining notes are on the crystal's structure and ground state.", "Its volume ends 8% larger than in the measured structure from which it began, which is beyond the usual error.", "Learned potentials relaxed some other structures of this formula and put them higher, and DFT didn't calculate them, so one may still be lower.", "In its magnetic order, a distortion shifts atoms by up to 0.02 Å, which is averaged out in the structure that is given.", "The ground state's bands, in r²SCAN, touch or overlap only slightly, and that functional can close a real gap."]}, "run_times": {"this_property": ["r²SCAN relaxation in a fixed cell, 7 runs (14 atoms, 336 k-points, spin-polarised): from 74 s (2 steps) to 3.0 min (5 steps) on 16 vCPUs (AMD EPYC), summing to 13 min."]}}